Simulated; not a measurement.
{"formula": "CaTiPd2", "space_group": "P4/mmm", "property": "electric field gradients and quadrupole couplings", "method": {"name": "r²SCAN", "program": "our DFT code", "known_error": "In our tests on 74 crystals, 83 quadrupole couplings of various elements lay typically 10% from the measured ones, and within 25% four times in five, though small ones can be far off."}, "notes": ["The gradients are for atoms at rest. Vzz is the tensor's principal value of largest size. A coupling is the size of eQVzz/h, for the isotope's tabulated quadrupole moment Q (Stone, IAEA, INDC(NDS)-0833, 2021).", "The gradient at Pd is what is left of large parts that cancel. In our repeats of gradients over 0.3 × 10²¹ V/m² that passed our other checks, our DFT code's and VASP's sizes differed by over a quarter at 3 of 36 sites of Pd and 12 of 55 of Pt."], "caution": "Some of these results are doubtful; see the notes after them.", "values": {"sites": {"Ca": {"Vzz_1e21_V_per_m2": -3.98, "asymmetry": 0.0, "isotope": "43Ca", "quadrupole_coupling_size_MHz": 3.92, "highest_NQR_line_MHz": 0.841}, "Ti": {"Vzz_1e21_V_per_m2": 1.82, "asymmetry": 0.0, "Vzz_axis": "along c", "isotope": "49Ti", "quadrupole_coupling_size_MHz": 10.9, "highest_NQR_line_MHz": 2.33}, "Pd": {"Vzz_1e21_V_per_m2": -5.51, "asymmetry": 0.0, "isotope": "105Pd", "quadrupole_coupling_size_MHz": 88.0, "highest_NQR_line_MHz": 26.4}}}, "structure": {"cell": {"a": 3.231, "c": 7.144}, "sites": [["Ca", "1a", 0, 0, 0], ["Ti", "1b", 0, 0, 0.5], ["Pd", "2h", 0.5, 0.5, 0.303]], "relaxed_in": "r²SCAN", "starting_structure": "a calculated one, made by putting other elements into a structure from the Materials Project or the Crystallography Open Database and relaxing it with the learned potential PET-OMat"}, "ground_state": {"method": "r²SCAN", "program": "our DFT code", "energy_above_hull_meV_per_atom": 21, "magnetic_order": "none"}, "notes_on_the_results": {"notes": ["At Ca and Pd, a coarser mesh of k-points may change the gradient by up to a quarter, or by 0.04 × 10²¹ V/m² where it is small."]}, "run_times": {"this_property": ["Our DFT code, r²SCAN single point with electric field gradients (4 atoms, 13,520 k-points): 17 s on 16 vCPUs (AMD EPYC).", "Our DFT code, r²SCAN single point with electric field gradients (4 atoms, 5,184 k-points): 23 s on 4 vCPUs (AMD EPYC).", "Together these used 6.1 vCPU-minutes."]}}